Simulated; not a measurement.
{"formula": "KInF4", "space_group": "Pnma", "property": "lattice thermal conductivity", "of": {"temperature_K": 600}, "method": {"name": "the phonons' Boltzmann equation with three-phonon, four-phonon and isotope scattering, and wave-like tunnelling between branches, on forces from r²SCAN", "program": "The DFT code, phono3py 4.13 and FourPhonon 1.3, with our own scripts for the force constants", "known_error": "In our tests near 300 K, some in PBEsol, crystals that were too anharmonic for this method or had imaginary modes came out at 0.3 to 4 times the measured value."}, "notes": ["The crystal is taken as perfectly ordered, and any mixing of its elements on one kind of site, as in a solid solution, would usually lower the conductivity, and greatly if their masses differ widely.", "Wavevectors q are in the reciprocal axes of the conventional cell.", "The remaining notes are on the crystal's structure and ground state.", "The gap of a halide in r²SCAN is typically 25 to 35% too narrow, by our tests."], "caution": "Some of these results are doubtful; see the notes after them.", "values": {"conductivity_W_per_m_K": null}, "structure": {"cell": {"a": 12.473, "b": 7.926, "c": 8.183}, "sites": [["K", "4c", 0.0097, 0.25, 0.1225], ["K", "4c", 0.0304, 0.25, 0.6256], ["In", "8d", 0.2459, 0.5013, 0.373], ["F", "4c", 0.2902, 0.25, 0.3186], ["F", "4c", 0.303, 0.25, 0.9256], ["F", "8d", 0.0879, 0.055, 0.3593], ["F", "8d", 0.0964, 0.0578, 0.89], ["F", "8d", 0.242, 0.0627, 0.6231]], "relaxed_in": "r²SCAN", "starting_structure": "a calculated one from the Materials Cloud three-dimensional crystals database, as copied in the data set Massive Atomic Diversity"}, "ground_state": {"method": "r²SCAN", "program": "dft", "energy_above_hull_meV_per_atom": 1, "magnetic_order": "none"}, "notes_on_the_results": {"notes": ["The conductivity isn't settled, since in displacements as large as thermal motion's at 600 K the cubic forces are 34.0% of the harmonic ones, and we trust force constants of the lattice at rest only up to 30%. The fitted force constants give no imaginary phonon.", "Its phonons' widths are on average 21.6% of their frequencies, counting none as over 100%, where we trust this perturbation theory only up to 8%. Without four-phonon scattering, whose calculated rates are unsure once they are so high, the mean width would be 12.0%. The solution itself came to 0.74 W/(m K), as a mean over directions. That and the figures below may be far off, and count as no values. In our tests, crystals that were too anharmonic mostly came out at 0.4 to 0.9 times their measured conductivities, but CuI at 4 times. The force constants were fitted to the forces in 36 randomly displaced supercells, with Born charges found by perturbation theory with r²SCAN.", "By direction, the solution came to 0.59 W/(m K) along a, 0.82 along b and 0.81 along c.", "The heat capacity is 2.37 MJ/(m³ K). In displacements as large as classical thermal motion's, the cubic forces are 34% of the harmonic ones. The strongest bonds set that figure, which says little of a loosely held atom. Over all the modes, most of which carry little heat, the phonons' widths are on average 21.6% of their frequencies, and would be 12.0% without four-phonon scattering. Four-phonon collisions make 34% of the scattering of those that carry the heat.", "Half of the heat is carried by phonons below 41 cm⁻¹, and nine tenths below 439, in a spectrum that reaches 559 and whose widest gap runs from 331 to 395. Half is carried by free paths of over 1.6 nm, in modes that hold 1.1% of the heat capacity. Half is carried by phonons that are faster than 1.8 km/s, and half by those that live longer than 0.72 ps. These medians follow whichever modes still carry the heat, so more scattering can raise them.", "By frequency, in steps of 50 cm⁻¹ from zero, the shares of the heat are 57, 15, 3, 3, 2, 3, 2, 0, 5 and 5%, with 3% above 500. By branch, counted from the lowest at each wavevector, the first 6 carry 26, 12, 9, 7, 3 and 2%, and the other 138 together 41%.", "These are the 8 modes with the largest shares of the heat on this mesh of 105 wavevectors, each with its number of equivalent wavevectors, its frequency, speed and lifetime, and their joint share: branch 1 at q = (1/3, 0, 0), ×2, 15 cm⁻¹, 1.5 km/s, 27 ps, 5.5%; branch 1 at q = (0, 0, 1/5), ×2, 13 cm⁻¹, 1.7 km/s, 20 ps, 4.6%; branch 3 at q = (0, 1/7, 0), ×2, 29 cm⁻¹, 4.7 km/s, 4.2 ps, 4.5%; branch 2 at q = (1/3, 1/7, 0), ×4, 25 cm⁻¹, 2.2 km/s, 5.0 ps, 3.3%; branch 1 at q = (1/3, 1/7, 0), ×4, 19 cm⁻¹, 1.6 km/s, 8.9 ps, 3.2%; branch 4 at q = (1/3, 0, 0), ×2, 30 cm⁻¹, 3.1 km/s, 2.9 ps, 2.6%; branch 1 at q = (1/3, 1/7, 1/5), ×8, 26 cm⁻¹, 1.8 km/s, 3.4 ps, 2.4%; branch 4 at q = (1/3, 1/7, 0), ×4, 39 cm⁻¹, 3.6 km/s, 1.2 ps, 2.1%. The modes nearest Γ also stand for the longer waves that the mesh misses, so their shares, and those of the lowest frequencies, depend on the mesh. The four-phonon rates are sampled at random, so the lifetime and share of a mode that is scattered mostly that way can be far off.", "It would be 26% higher without four-phonon scattering, the same with one isotope of each element, and the same by relaxation times. Tunnelling between modes gives 66% of it, or 0.49 W/(m K), which is left out of the shares of the heat above. Our own correction for the longest sound waves, which phono3py's mesh samples poorly, gives 5% of the conductivity. In grains of 100 nm, whose walls scatter every phonon, it is 0.72 W/(m K), or 97% as much. That includes 0.49 W/(m K) of tunnelling, which was calculated again with the walls' scattering added to the modes' widths. Of the heat in those grains, tunnelling aside, half is carried below 45 cm⁻¹ and nine tenths below 444, and the lowest three branches carry 42%. With tunnelling, the conductivity within such a grain is 0.57 W/(m K) along a, 0.81 along b and 0.80 along c. Tunnelling isn't calculated again for the mean values without four-phonon scattering and with one isotope of each element, but is held at 0.49 W/(m K).", "By the fitted force constants, the lowest optical mode at Γ is 31 cm⁻¹, moving the atoms mostly along c, with 60% of its kinetic energy on In, 30% on F and 10% on K; and the lowest mode of the waves that double the cell, at q = (1/2, 0, 0), is 21 cm⁻¹, moving the atoms mostly along c, with 54% of its kinetic energy on In, 32% on F and 14% on K. Under 40 cm⁻¹ the fit can be off by tens of cm⁻¹, and can hide a weak instability. A mode can be low because its atoms are heavy, so these shares needn't show which atom is held most loosely.", "At 600 K its phonons are strongly damped. Heat then also shifts their frequencies, which is left out, and can change the value by a third or more.", "A separate calculation of its harmonic spectrum, by frozen waves, found no imaginary mode at its own wavevectors."]}, "run_times": {"this_property": ["Drawing of randomly displaced supercells: 3 s on 4 vCPUs (AMD EPYC).", "r²SCAN single point, 40 runs: from 9 s (144 atoms, 2 k-points) to 72 s (240 atoms, 2 k-points) on 16 vCPUs, summing to 18 min.", "r²SCAN DFPT permittivity and Born charges with their ground state (48 atoms, 18 k-points, further k-points of its own for the field's response): 27 s on 16 vCPUs (AMD EPYC).", "phono3py and FourPhonon, phonon Boltzmann transport with three-phonon scattering and randomly sampled four-phonon processes, after a fit of force constants to given forces (48 atoms, 105 three-phonon q-points): 12 min on 16 vCPUs (AMD EPYC).", "Together these used 8.0 vCPU-hours."]}}